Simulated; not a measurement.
{"formula": "BaSr2MgSi2O8", "space_group": "P-3m1", "property": "point defect", "of": {"defect": "Mg vacancy"}, "method": {"name": "HSE06 supercell at one k-point, with the atoms held where r²SCAN left them after a search in PBEsol, and corrected for its size", "program": "VASP 6.6.1, with our DFT code for the band gap and the permittivities, and pydefect 0.10.1 for the correction", "known_error": "This sort of defect wasn't checked systematically, but donors' levels deeper than 0.1 eV were 0.3 eV from measured ones on average, and anion vacancies' 0.5 eV; it binds localised holes less deeply than our study in r²SCAN, by up to 2 eV in the widest gaps."}, "notes": ["Charges from +2 to −2 were calculated, in a supercell of 84 atoms whose images lie 9.5 Å apart. There, at one mean-value k-point, away from Γ, VASP relaxed 23 defect structures with PBEsol, and then, with r²SCAN, the best at each charge that the defect held. A relaxation stops, often at its first step in the second functional, once it is predicted to gain under 4 meV more in the first or 8 meV in the second, and that gain is counted. One that runs out of steps may have up to 50 meV left. The size correction (after Kumagai and Oba) uses a static permittivity of 9.8 to 18.4 by axis.", "At a charge of 0 or above, the vacancy's holes can bond the anions around it in many ways. So further starting structures brought those anions together, or moved one towards the empty site. The most promising new structures, if any, were also relaxed in r²SCAN, and count where it finds them clearly lower. A still lower one isn't ruled out.", "Each charge's spin was chosen at a k-point that splits degenerate levels, and in PBEsol unless another came close there, so a higher one may be the true one. Only the nearest neighbours are listed, so longer bonds may be left out.", "The remaining notes are on the crystal's structure and ground state.", "The gap in r²SCAN is typically 20 to 30% too narrow, by our tests."], "caution": "Some of these results are doubtful; see the notes after them.", "values": {"host_band_gap_eV": 6.66, "stable_charges": null, "transition_levels": [{"charges": "+2/-2", "above_valence_band_eV": null, "below_conduction_band_eV": null}]}, "structure": {"cell": {"a": 5.495, "c": 7.02}, "sites": [["Ba", "1a", 0, 0, 0], ["Sr", "2d", "1/3", "2/3", 0.3381], ["Mg", "1b", 0, 0, 0.5], ["Si", "2d", "1/3", "2/3", 0.7706], ["O", "2d", "1/3", "2/3", 0.9988], ["O", "6i", 0.1751, 0.8249, 0.6771]], "relaxed_in": "r²SCAN", "starting_structure": "a calculated one from the Materials Project"}, "ground_state": {"method": "r²SCAN", "program": "our DFT code", "energy_above_hull_meV_per_atom": 0, "magnetic_order": "none"}, "notes_on_the_results": {"notes": ["VASP then ran HSE06 on five of the defect's structures and on the perfect cell, with the atoms held. Those are the states that were stable in r²SCAN or might become so, and the hybrid hasn't tested any other charge. The valence-band top is the perfect cell's highest level, moved by r²SCAN's step from its k-point to the true top, and the gap of 6.7 eV is HSE06's by our DFT code.", "As the Fermi level rises through the gap, the defect's charge seems to go from +2 to −2. (+2/−2) isn't settled: at a charge of 0, a further hole may well be held like the one before it, but this method can't show by how much. The charge of +2 may not be stable at all, since the state at a charge of −1 may lie lower.", "Counting from the valence-band top, the study from r²SCAN's energies, in the same gap, has (+2/−1) unsettled at 0.67 eV; (−1/−2) at 1.31 eV. That study's energy at a charge of −1 isn't plain r²SCAN's, whose self-interaction tends to spread a carrier. The trapped hole's energy is taken from its orbital, as calculated in the same structure without that carrier. Not all of that study's levels are settled.", "At a charge of −2, its 6 nearest O (at first 2.08 Å away) move about 0.2 Å outwards. At a charge of +2, with two unpaired electrons and 90% of the atoms' spin on two O, one Si atom nearby moves 1.0 Å away from the site, and then has 4 O at 1.59 to 1.81 Å, while one other Si atom moves 1.0 Å away from the site, and two O have formed a bond of 1.25 Å.", "At a charge of +2, HSE06 leaves a force of 2.2 eV/Å, net of any in the perfect cell, on an atom, so that state might gain up to some tenths of an eV by relaxing. With self-interaction taken out, the study in r²SCAN traps a hole 1.31 eV from the valence-band top, at a charge of −1. Methods can differ by half an eV or more on such a carrier, even on one structure.", "These further numbers aren't settled. A state at a charge of −1 isn't counted, since a carrier is bound less than in r²SCAN with its self-interaction taken out. If it is counted, then by HSE06's own states, at +2, +1, 0, −1 and −2, (0/−1) lies 0.01 eV inside the valence band, the metastable (−1/−2) lies 0.60 eV above the valence-band top and (+2/−2) lies 0.85 eV above the valence-band top.", "HSE06 often makes so wide a gap too narrow, by a few tenths of an eV or, in the widest, by over 2 eV, so levels may lie further from one edge or both than is given, and one just inside the true gap may be missed."]}, "run_times": {"this_property": ["Our DFT code, r²SCAN single point (14 atoms, 72 k-points): 6 s on 4 vCPUs (AMD EPYC).", "Our DFT code, HSE06 single point (14 atoms, 36 k-points): 16 s on 16 vCPUs (AMD EPYC).", "Our DFT code, r²SCAN single point with band energies (14 atoms, 108 k-points, bands at 4 k-points): 10 s on 4 vCPUs (AMD EPYC).", "Our DFT code, r²SCAN DFPT Γ-point phonons, permittivity and Born charges with their ground state (14 atoms, 72 k-points, further k-points of its own for the field's response): 21 s on 16 vCPUs (AMD EPYC).", "pydefect, finite-size charge corrections, 33 runs: 2 to 7 s each on 4 vCPUs, summing to 90 s.", "Its runs, timed or not, include those on the perfect crystal, and the semilocal search for the defect's structures."]}}